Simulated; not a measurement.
{"formula": "Ba8V7O22", "space_group": "C2/m", "property": "refractive index and optical absorption", "method": {"name": "r²SCAN+U by independent particles, moved to HSE06's gap, without excitons, local fields, phonons or spin–orbit coupling", "program": "dft", "known_error": "We have no test on magnets, and in our tests on 54 other crystals with direct gaps over 1.2 eV, it missed the refractive index measured below the gap by 3% on average."}, "notes": ["HSE06 can hold up moments and open a false gap in a compound that is really a metal, as many with one d electron or a mixed valence are.", "The onsets share the error of HSE06's gap. In our tests on seven magnetic oxides of Ti or V, HSE06's gap was 0.9 to 2.2 eV wider than the measured one.", "Coordinates of k are in the reciprocal axes of the conventional cell.", "The remaining notes are on the crystal's structure and ground state.", "In our tests on oxides, the gap in r²SCAN with a U missed measured ones by 0.5 eV on average, and was about as often too wide as too narrow.", "r²SCAN+U can choose the wrong magnetic order, or give one to a crystal that really has none.", "With a U, an order of the d orbitals can distort a crystal far more than it really does."], "caution": "Some of these results are doubtful; see the notes after them.", "values": {"refractive_index_at_long_wavelengths": 2.15, "electronic_permittivity": 4.64, "refractive_index_at_589_nm": 2.7, "refractive_index_at_589_nm_by_polarisation": {"at 21° from a": 2.14, "at 31° from c": 2.53, "along b": 3.29}, "birefringence_at_long_wavelengths": 0.18, "birefringence_at_589_nm": 1.148, "abbe_number": null, "onset_of_direct_absorption_at_1_per_μm_eV": 2.18, "onset_above_band_gap_eV": 0.5, "onset_of_direct_absorption_at_10_per_μm_eV": 2.18, "direct_absorption_at_589_nm_per_μm": 0, "efficiency_of_an_ideal_solar_cell_0.5_μm_thick_by_direct_absorption_percent": 13.8}, "structure": {"cell": {"a": 10.033, "b": 5.775, "c": 19.442, "beta": 100.34}, "sites": [["Ba", "4i", 0.1198, 0, 0.3157], ["Ba", "4i", 0.1808, 0, 0.5435], ["Ba", "4i", 0.3171, 0, 0.9526], ["Ba", "4i", 0.3911, 0, 0.1674], ["V", "2a", 0, 0, 0], ["V", "4i", 0.046, 0, 0.1339], ["V", "4i", 0.2549, 0, 0.7679], ["V", "4i", 0.4626, 0, 0.3963], ["O", "4i", 0.0991, 0, 0.7997], ["O", "4i", 0.1714, 0, 0.0615], ["O", "4i", 0.2559, 0, 0.68], ["O", "4i", 0.3174, 0, 0.4317], ["O", "4i", 0.4114, 0, 0.3083], ["O", "8j", 0.0532, 0.2258, 0.934], ["O", "8j", 0.0545, 0.2561, 0.4241], ["O", "8j", 0.1495, 0.2509, 0.1921]], "relaxed_in": "r²SCAN+U (U = 1 eV on V)", "starting_structure": "a measured one from the Crystallography Open Database"}, "ground_state": {"method": "r²SCAN+U", "program": "dft", "energy_above_hull_meV_per_atom": 0, "magnetic_order": "ferromagnetic", "kind_of_order_is_decided_in_this_method": false}, "notes_on_the_results": {"notes": ["Every transition is moved up by 1.60 eV, which makes the least direct gap 2.18 eV, as in HSE06. The band gap in HSE06 is 1.68 eV, and without a phonon or the flip of a spin nothing is absorbed between the two.", "The transition across r²SCAN+U's least direct gap, at a point near k = (0.05, 0.51, −0.51), is weak: its Kane energy 2|p|²/m is 0.19 eV, as a mean over polarisations. That is summed over the 2 transitions within about 0.03 eV of the lowest. No transition at that point up to 3.0 eV higher has a mean Kane energy of 1 eV. But absorption is strong just above that gap, so the transition across the least direct gap doesn't describe the edge.", "Some polarisation reaches 1 per μm at 2.18 eV, and at 2.46 eV all of them do, a spread of 0.28 eV.", "Up to 9 eV, the mean ε₂, smoothed, has peaks of 2.9 at 2.3 eV, 2.6 at 2.8 eV and 4.7 at 7.8 eV.", "The mean index doesn't rise from 656 nm to 486, where it is 2.39 and 2.15, so it has no Abbe number.", "Sunlight (AM1.5G) offers 22.9 mA/cm² above the band gap of 1.68 eV, of which a film 500 nm thick on a mirror, with no reflection at its front, absorbs 11.0. With only the radiative loss of a perfect absorber with that gap, a film's efficiency would be 13.8%. That is as uncertain as the absorption near the edge.", "The shift exceeds the gap that it corrects, so the strength of the absorption near the edge is uncertain. Where that absorption is strong, the index is uncertain too, even at long wavelengths. In a magnet one shift for all transitions is crude, and those within an ion's own shell, which colour many such crystals, are missing.", "HSE06's run for the gap ends with other moments than the ground state's: the net moment per formula unit goes from 7.00 to 5.00 μB and some moments are opposed to the others.", "The remaining notes are on the crystal's structure and ground state.", "The crystal's relaxation began in space group R-3m with 37 atoms in the primitive cell, and didn't keep that symmetry.", "The lowest calculated mixture of competing phases rests on the fitted energy of V, with which that metal's compounds are usually off by 0.1 eV for each of its atoms, and seldom by over 0.3. Alloys and other metal-rich compounds of V are left out in r²SCAN+U, and one of them might lower the mixture."]}, "run_times": {"this_property": ["HSE06 single point with band energies (37 atoms, 16 k-points, bands at 5 k-points, spin-polarised): 18 min on 32 vCPUs (Intel Xeon).", "r²SCAN+U single point with independent-particle optics, 2 runs (37 atoms, 84 k-points, spin-polarised): 3.9 min (1 k-point for the optics, 123 empty bands) and 2.5 h (191 empty bands) on 16 vCPUs.", "Together these used 51 vCPU-hours."]}}